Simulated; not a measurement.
{"formula": "BaLaAu", "space_group": "Cmcm", "property": "Bader charges", "method": {"name": "r²SCAN, with Bader's analysis of the density", "program": "our DFT code", "known_error": "In our tests on over 100 crystals, our DFT code's and VASP's mean charges of an element differed by 0.01 e in the median, and by about 0.3 e at most, in perchlorates, where our DFT code's match a calculation with all the electrons."}, "notes": ["A Bader charge is not an oxidation state: in a salt it's usually smaller, and in an alloy it also counts how the atoms share the space.", "Our own script averages the atoms' charges, and gives any maximum of the density on a bond between two like atoms of a non-metal or metalloid to those atoms.", "Electrons between the atoms, as in an electride, count as an atom's unless the density has a maximum there.", "The values leave out spin–orbit coupling."], "values": {"mean_charges_e": {"Ba": 1.12, "La": 0.45, "Au": -1.57}, "mean_basin_volumes_Å3": {"Ba": 29.9, "La": 35.1, "Au": 39.1}}, "structure": {"cell": {"a": 3.942, "b": 18.215, "c": 5.791}, "sites": [["Ba", "4c", 0, 0.0694, 0.25], ["La", "4c", 0, 0.7765, 0.25], ["Au", "4c", 0, 0.4056, 0.25]], "relaxed_in": "r²SCAN", "starting_structure": "a calculated one from the Alexandria database"}, "ground_state": {"method": "r²SCAN", "program": "our DFT code", "energy_above_hull_meV_per_atom": 101, "magnetic_order": "none"}, "run_times": {"this_property": ["Our DFT code, r²SCAN single point with Bader charges (6 atoms, 450 k-points): 14 s on 4 vCPUs (AMD EPYC)."]}}